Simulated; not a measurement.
{"material": "amorphous HfSiO₄ on InAs", "family": "amorphous insulators on silicon, germanium and other cubic channels", "design": {"channel": "InAs", "host": "Si", "guest": "Hf", "share": 0.5, "nitrogen": 0}, "what": "one periodic stack of amorphous HfSiO₄ and InAs(001), with two interfaces", "formula": "Hf27In48As40O120Si27", "method": "A stack is periodic, with two abrupt interfaces on InAs(001), and has no native oxide, interlayer, hydrogen or fixed charge. Both of the channel's faces end in In. The insulator has just enough extra anions to take the electrons of the faces' cut bonds. The insulator was melted and quenched between the faces by the learned potential PET-MAD, with every mass set to 25 u, under restraints that keep the channel whole, its back bonds free of anions, the anions apart and the film unpolarised. Then r²SCAN relaxed it for up to about eight steps at one k-point, with the channel's inner planes held, and lined up the two sides by the potentials at their atoms. The insulator's edges are medians over 6 cells of the glass alone, which PET-MAD quenched and r²SCAN relaxed. They are from PBE0 with 1/ε∞ of exact exchange, in one snapshot of PET-MAD's zero-point and 300 K vibrations. The channel's edges are HSE06's at r²SCAN's lattice, with the valence edge raised as spin–orbit coupling raises r²SCAN's. The code is our DFT code, but for the channel's lattice and spin–orbit shift and the glass's ε∞, which are VASP's.", "check_against_measurements": {"summary": "This method failed its check, against internal photoemission from one group on 12 channels and photoemission from seven groups on silicon. Between channels, a change in the insulator's conduction edge over the channel's valence edge was 0.68 eV off (root mean square), where 0.5 was allowed and predicting no change gives 0.70. A change of insulator was 0.69 eV off for electrons, against 0.64, and 0.87 for holes, against 0.92. Without silica, both were about twice as far off as predicting no change. Against internal photoemission, the conduction edges of insulators other than silica lay 0.5 eV too low on silicon, on average, and 0.5 eV too high on germanium. Barriers for holes were 0.7 eV too high on average, and Al₂O₃'s and HfO₂'s on silicon 0.9 to 2.3 eV too high. Nine of the alloy channels weren't compared, SiGe among them. The channel's gap, which the barrier for electrons subtracts, is unchecked, as are the density, the permittivity and the bonds.", "properties": {}}, "caveats": ["The potential feels no long-range field, and it sets where the ions near the interface end up, and so the interface's dipole. Melting eight pairs again in r²SCAN moved their mean barriers by up to 0.7 eV, and the standard errors leave that out.", "A stack has a gap if r²SCAN gives it over 0.3 eV at its one k-point. The others are averaged in, and the mean is unsound if they are the majority.", "By our own rule, a cell is partly crystallised if its cations' strongest Bragg peak is over half a perfect crystal's. Glassy ones have 0.15 to 0.4 of it, and some lie between.", "The hybrid's gaps of these glasses can miss those of real films by about 2 eV either way. Silica's is 9.9 eV against a measured 8.9 (Afanas'ev and Stesmans, 2000)."], "this_stack": {"electron_barrier_ev": 3.848, "hole_barrier_ev": 3.476, "r2scan_gap_at_one_k_point_ev": 1.16}, "mean_of_all_stacks": {"electron_barrier_ev": 4.222, "hole_barrier_ev": 3.103, "percent_with_a_gap": 100.0}, "partly_crystallised": false, "strongest_bragg_peak_of_the_cations": 0.181, "mean_atom_of_the_channel_faces": {"bonds_to_insulator_anions": 2.438, "bonds_to_insulator_cations": 0.125, "bonds_along_the_face": 0.0, "share_with_under_four_bonds": 0.0}, "largest_force_left_ev_angstrom": 0.149, "quench_ps": 13.8, "structure_from_learned_potential": {"lattice_angstrom": [[12.219, 0.0, 0.0], [0.0, 12.219, 0.0], [0.0, 0.0, 34.878]], "sites_fractional": [["In", 0.0363, 0.04, 0.4472], ["In", 0.2434, 0.2471, 0.4154], ["In", 0.0108, 0.5292, 0.4509], ["In", 0.2472, 0.7818, 0.4358], ["In", 0.524, 0.9921, 0.4389], ["In", 0.7337, 0.2444, 0.4285], ["In", 0.4412, 0.4665, 0.4453], ["In", 0.7369, 0.7286, 0.4329], ["As", 0.1086, 0.3963, 0.3942], ["As", 0.3943, 0.1181, 0.3905], ["As", 0.1175, 0.8995, 0.3939], ["As", 0.3662, 0.6274, 0.3993], ["As", 0.6062, 0.3881, 0.3971], ["As", 0.886, 0.1284, 0.3971], ["As", 0.6321, 0.8726, 0.3909], ["As", 0.8861, 0.6225, 0.3959], ["In", 0.0, 0.2556, 0.3504], ["In", 0.2551, 0.0031, 0.3495], ["In", 0.0013, 0.7558, 0.3519], ["In", 0.2494, 0.5054, 0.3511], ["In", 0.5044, 0.2552, 0.3489], ["In", 0.7582, 0.0046, 0.3504], ["In", 0.4966, 0.7455, 0.3516], ["In", 0.7514, 0.5033, 0.3523], ["As", 0.125, 0.125, 0.3065], ["As", 0.375, 0.375, 0.3065], ["As", 0.125, 0.625, 0.3065], ["As", 0.375, 0.875, 0.3065], ["As", 0.625, 0.125, 0.3065], ["As", 0.875, 0.375, 0.3065], ["As", 0.625, 0.625, 0.3065], ["As", 0.875, 0.875, 0.3065], ["In", 0.0, 0.0, 0.2627], ["In", 0.25, 0.25, 0.2627], ["In", 0.0, 0.5, 0.2627], ["In", 0.25, 0.75, 0.2627], ["In", 0.5, 0.0, 0.2627], ["In", 0.75, 0.25, 0.2627], ["In", 0.5, 0.5, 0.2627], ["In", 0.75, 0.75, 0.2627], ["As", 0.125, 0.375, 0.219], ["As", 0.375, 0.125, 0.219], ["As", 0.125, 0.875, 0.219], ["As", 0.375, 0.625, 0.219], ["As", 0.625, 0.375, 0.219], ["As", 0.875, 0.125, 0.219], ["As", 0.625, 0.875, 0.219], ["As", 0.875, 0.625, 0.219], ["In", 0.0, 0.25, 0.1752], ["In", 0.25, 0.0, 0.1752], ["In", 0.0, 0.75, 0.1752], ["In", 0.25, 0.5, 0.1752], ["In", 0.5, 0.25, 0.1752], ["In", 0.75, 0.0, 0.1752], ["In", 0.5, 0.75, 0.1752], ["In", 0.75, 0.5, 0.1752], ["As", 0.125, 0.125, 0.1314], ["As", 0.375, 0.375, 0.1314], ["As", 0.125, 0.625, 0.1314], ["As", 0.375, 0.875, 0.1314], ["As", 0.625, 0.125, 0.1314], ["As", 0.875, 0.375, 0.1314], ["As", 0.625, 0.625, 0.1314], ["As", 0.875, 0.875, 0.1314], ["In", 0.9956, 0.0056, 0.0899], ["In", 0.2476, 0.2516, 0.0886], ["In", 0.9893, 0.5075, 0.0917], ["In", 0.2499, 0.754, 0.0889], ["In", 0.5087, 0.9965, 0.0874], ["In", 0.7373, 0.2576, 0.0848], ["In", 0.5121, 0.4871, 0.0897], ["In", 0.7502, 0.7517, 0.0858], ["As", 0.1154, 0.3862, 0.0515], ["As", 0.3861, 0.1327, 0.0473], ["As", 0.1384, 0.9008, 0.0475], ["As", 0.3785, 0.6151, 0.0535], ["As", 0.6311, 0.3927, 0.0375], ["As", 0.8687, 0.1197, 0.044], ["As", 0.6345, 0.8798, 0.0371], ["As", 0.877, 0.6223, 0.0432], ["In", 0.0041, 0.2499, 0.0095], ["In", 0.2847, 0.0027, 0.0017], ["In", 0.037, 0.7416, 0.0159], ["In", 0.2431, 0.5083, 0.0086], ["In", 0.4765, 0.2812, 0.0026], ["In", 0.8043, 0.9667, 0.9939], ["In", 0.4951, 0.7356, 0.0082], ["In", 0.764, 0.5452, 0.9817], ["O", 0.6004, 0.6145, 0.983], ["O", 0.6298, 0.6422, 0.6226], ["Hf", 0.2894, 0.7875, 0.6854], ["O", 0.3701, 0.9081, 0.4481], ["Hf", 0.349, 0.9439, 0.504], ["O", 0.9105, 0.8285, 0.9845], ["O", 0.6671, 0.9001, 0.8712], ["Hf", 0.4712, 0.2934, 0.5726], ["Si", 0.715, 0.7144, 0.6483], ["Si", 0.6474, 0.9306, 0.6184], ["O", 0.933, 0.9808, 0.4875], ["O", 0.3364, 0.2404, 0.7739], ["O", 0.2098, 0.928, 0.6936], ["O", 0.5913, 0.003, 0.7233], ["O", 0.6233, 0.6184, 0.4554], ["O", 0.6974, 0.496, 0.5131], ["Si", 0.6346, 0.1894, 0.5036], ["O", 0.2593, 0.7264, 0.7415], ["O", 0.3297, 0.0658, 0.9464], ["Hf", 0.8931, 0.5075, 0.6383], ["O", 0.2377, 0.2651, 0.9187], ["Si", 0.8575, 0.3384, 0.9395], ["O", 0.7535, 0.3889, 0.7666], ["O", 0.065, 0.5085, 0.6586], ["O", 0.9928, 0.8064, 0.9158], ["O", 0.4658, 0.8315, 0.7081], ["Hf", 0.7522, 0.2247, 0.8615], ["Si", 0.4423, 0.1158, 0.9253], ["O", 0.2736, 0.6303, 0.5205], ["Si", 0.3002, 0.2542, 0.6531], ["Si", 0.6995, 0.4281, 0.8066], ["O", 0.4952, 0.2123, 0.9495], ["O", 0.8916, 0.2095, 0.7391], ["Si", 0.7904, 0.4081, 0.5011], ["Hf", 0.1951, 0.7795, 0.8078], ["O", 0.0458, 0.5443, 0.5113], ["O", 0.6086, 0.6953, 0.5267], ["Si", 0.7023, 0.1449, 0.5822], ["O", 0.8282, 0.65, 0.6513], ["O", 0.489, 0.4522, 0.582], ["O", 0.9736, 0.7821, 0.5141], ["O", 0.1117, 0.6288, 0.9212], ["O", 0.9194, 0.4336, 0.9151], ["O", 0.5504, 0.1618, 0.7898], ["Si", 0.8873, 0.7742, 0.942], ["O", 0.5804, 0.2601, 0.711], ["O", 0.0747, 0.0721, 0.9243], ["O", 0.8643, 0.4376, 0.6883], ["Hf", 0.895, 0.3728, 0.7367], ["O", 0.9167, 0.154, 0.8811], ["O", 0.7776, 0.4259, 0.6088], ["O", 0.3686, 0.2901, 0.6928], ["O", 0.228, 0.4651, 0.7115], ["Si", 0.5829, 0.999, 0.874], ["O", 0.1202, 0.3064, 0.5275], ["O", 0.7804, 0.7115, 0.8712], ["O", 0.1944, 0.493, 0.5777], ["Si", 0.262, 0.0481, 0.696], ["Si", 0.6966, 0.7894, 0.8936], ["O", 0.661, 0.3249, 0.833], ["Hf", 0.1215, 0.7097, 0.5119], ["O", 0.3784, 0.6233, 0.5948], ["O", 0.454, 0.4663, 0.913], ["Si", 0.8787, 0.8723, 0.5064], ["O", 0.3444, 0.8278, 0.8201], ["O", 0.2097, 0.8067, 0.9331], ["O", 0.316, 0.0444, 0.8086], ["O", 0.1943, 0.6737, 0.9921], ["O", 0.1059, 0.2358, 0.7864], ["O", 0.7143, 0.0425, 0.6107], ["O", 0.3944, 0.0312, 0.6997], ["O", 0.7616, 0.2885, 0.9135], ["O", 0.7813, 0.4919, 0.836], ["O", 0.3451, 0.8423, 0.9911], ["Si", 0.3587, 0.947, 0.8382], ["O", 0.6982, 0.5296, 0.9209], ["Si", 0.1127, 0.753, 0.9054], ["Hf", 0.131, 0.6087, 0.6118], ["Si", 0.503, 0.5344, 0.7666], ["O", 0.9495, 0.238, 0.9485], ["O", 0.0682, 0.3414, 0.7123], ["Hf", 0.635, 0.1406, 0.7451], ["Hf", 0.0686, 0.4882, 0.8166], ["O", 0.4826, 0.5248, 0.5024], ["O", 0.1613, 0.7377, 0.5763], ["Si", 0.8497, 0.3407, 0.5844], ["O", 0.6521, 0.7268, 0.6897], ["Hf", 0.3184, 0.7767, 0.5892], ["O", 0.3512, 0.8478, 0.6367], ["Si", 0.5292, 0.7103, 0.7044], ["Si", 0.6053, 0.5879, 0.4998], ["O", 0.1392, 0.7712, 0.8609], ["O", 0.648, 0.1092, 0.8651], ["O", 0.8663, 0.4325, 0.4652], ["Si", 0.1339, 0.4171, 0.6813], ["Hf", 0.5446, 0.5912, 0.9293], ["Hf", 0.35, 0.3719, 0.8875], ["O", 0.5823, 0.7301, 0.904], ["O", 0.5166, 0.4269, 0.6638], ["O", 0.2883, 0.9599, 0.877], ["O", 0.9865, 0.5738, 0.5925], ["O", 0.3265, 0.3373, 0.4607], ["O", 0.5297, 0.9427, 0.4976], ["O", 0.6862, 0.1108, 0.5368], ["Hf", 0.2201, 0.0915, 0.8996], ["O", 0.1287, 0.9084, 0.7871], ["O", 0.5913, 0.8887, 0.5797], ["O", 0.4746, 0.4343, 0.7372], ["Hf", 0.0533, 0.4318, 0.5524], ["Si", 0.9494, 0.1154, 0.925], ["O", 0.1567, 0.1616, 0.4605], ["Hf", 0.83, 0.5615, 0.883], ["O", 0.1997, 0.4285, 0.7855], ["O", 0.8683, 0.3855, 0.5394], ["O", 0.968, 0.4611, 0.7769], ["Hf", 0.418, 0.1885, 0.8172], ["O", 0.161, 0.2066, 0.9874], ["Si", 0.8759, 0.1392, 0.7775], ["Si", 0.2142, 0.3049, 0.9631], ["Si", 0.5029, 0.9572, 0.6935], ["Hf", 0.1557, 0.0645, 0.7863], ["O", 0.5258, 0.0148, 0.9162], ["Hf", 0.5013, 0.5534, 0.6289], ["O", 0.8314, 0.3848, 0.9816], ["O", 0.4855, 0.9853, 0.8428], ["O", 0.8745, 0.6423, 0.9436], ["O", 0.3241, 0.3602, 0.9834], ["O", 0.2116, 0.8461, 0.4954], ["O", 0.5271, 0.2469, 0.5198], ["Si", 0.2843, 0.7455, 0.9655], ["Si", 0.4901, 0.3514, 0.7005], ["O", 0.383, 0.8616, 0.55], ["O", 0.1215, 0.6685, 0.456], ["O", 0.6261, 0.1327, 0.4613], ["O", 0.8144, 0.2153, 0.5847], ["Hf", 0.2552, 0.5693, 0.7559], ["O", 0.5551, 0.9541, 0.6515], ["O", 0.2264, 0.4696, 0.8769], ["O", 0.3718, 0.2517, 0.6153], ["O", 0.3141, 0.099, 0.5172], ["O", 0.1482, 0.119, 0.848], ["O", 0.3874, 0.564, 0.7862], ["O", 0.9825, 0.0747, 0.7943], ["O", 0.8625, 0.2285, 0.8148], ["O", 0.3885, 0.1626, 0.8842], ["O", 0.86, 0.0408, 0.9448], ["O", 0.4096, 0.3365, 0.8389], ["O", 0.2051, 0.1106, 0.7334], ["Hf", 0.2094, 0.3031, 0.7492], ["O", 0.2019, 0.6882, 0.6553], ["O", 0.9733, 0.361, 0.6], ["O", 0.4425, 0.6501, 0.6756], ["Hf", 0.0192, 0.2145, 0.8371], ["O", 0.7626, 0.0771, 0.7738], ["O", 0.3914, 0.6698, 0.9554], ["Hf", 0.2524, 0.2443, 0.5032], ["O", 0.2018, 0.3441, 0.6506], ["O", 0.1439, 0.6262, 0.7956], ["O", 0.5935, 0.5045, 0.798], ["O", 0.5391, 0.6455, 0.7442], ["Hf", 0.0851, 0.4797, 0.905], ["O", 0.7715, 0.8229, 0.4805], ["O", 0.3383, 0.3518, 0.5393], ["O", 0.7287, 0.2875, 0.4921], ["O", 0.0533, 0.3594, 0.8565], ["O", 0.6015, 0.2211, 0.5947], ["Hf", 0.6446, 0.8557, 0.5276], ["O", 0.2448, 0.1358, 0.6618], ["O", 0.7319, 0.8383, 0.6338], ["O", 0.1382, 0.4162, 0.958], ["O", 0.7672, 0.8281, 0.9321], ["O", 0.7984, 0.8977, 0.5429], ["Hf", 0.3529, 0.5177, 0.5465], ["O", 0.9921, 0.5637, 0.8623]]}, "structure_after_r2scan": {"lattice_angstrom": [[12.219, 0.0, 0.0], [0.0, 12.219, 0.0], [0.0, 0.0, 34.878]], "sites_fractional": [["In", 0.038, 0.034, 0.4475], ["In", 0.2424, 0.2427, 0.4155], ["In", 0.0097, 0.5193, 0.4504], ["In", 0.246, 0.772, 0.4359], ["In", 0.5215, 0.9833, 0.4402], ["In", 0.7338, 0.2396, 0.4285], ["In", 0.4412, 0.4587, 0.4458], ["In", 0.7349, 0.7222, 0.4325], ["As", 0.1084, 0.391, 0.3939], ["As", 0.3924, 0.113, 0.3916], ["As", 0.1176, 0.8937, 0.3943], ["As", 0.3679, 0.621, 0.3996], ["As", 0.6056, 0.3828, 0.3973], ["As", 0.8855, 0.1228, 0.3974], ["As", 0.6307, 0.8682, 0.3911], ["As", 0.8856, 0.6174, 0.3958], ["In", 0.997, 0.2521, 0.3505], ["In", 0.253, 0.0005, 0.3501], ["In", 0.9999, 0.7535, 0.3524], ["In", 0.2485, 0.5033, 0.3514], ["In", 0.501, 0.251, 0.3495], ["In", 0.7559, 0.0021, 0.351], ["In", 0.4943, 0.7429, 0.352], ["In", 0.7493, 0.5004, 0.3528], ["As", 0.125, 0.125, 0.3065], ["As", 0.375, 0.375, 0.3065], ["As", 0.125, 0.625, 0.3065], ["As", 0.375, 0.875, 0.3065], ["As", 0.625, 0.125, 0.3065], ["As", 0.875, 0.375, 0.3065], ["As", 0.625, 0.625, 0.3065], ["As", 0.875, 0.875, 0.3065], ["In", 0.0, 0.0, 0.2627], ["In", 0.25, 0.25, 0.2627], ["In", 0.0, 0.5, 0.2627], ["In", 0.25, 0.75, 0.2627], ["In", 0.5, 0.0, 0.2627], ["In", 0.75, 0.25, 0.2627], ["In", 0.5, 0.5, 0.2627], ["In", 0.75, 0.75, 0.2627], ["As", 0.125, 0.375, 0.219], ["As", 0.375, 0.125, 0.219], ["As", 0.125, 0.875, 0.219], ["As", 0.375, 0.625, 0.219], ["As", 0.625, 0.375, 0.219], ["As", 0.875, 0.125, 0.219], ["As", 0.625, 0.875, 0.219], ["As", 0.875, 0.625, 0.219], ["In", 0.0, 0.25, 0.1752], ["In", 0.25, 0.0, 0.1752], ["In", 0.0, 0.75, 0.1752], ["In", 0.25, 0.5, 0.1752], ["In", 0.5, 0.25, 0.1752], ["In", 0.75, 0.0, 0.1752], ["In", 0.5, 0.75, 0.1752], ["In", 0.75, 0.5, 0.1752], ["As", 0.125, 0.125, 0.1314], ["As", 0.375, 0.375, 0.1314], ["As", 0.125, 0.625, 0.1314], ["As", 0.375, 0.875, 0.1314], ["As", 0.625, 0.125, 0.1314], ["As", 0.875, 0.375, 0.1314], ["As", 0.625, 0.625, 0.1314], ["As", 0.875, 0.875, 0.1314], ["In", 0.9948, 0.0061, 0.0879], ["In", 0.2498, 0.2485, 0.0875], ["In", 0.9934, 0.5038, 0.0906], ["In", 0.2547, 0.748, 0.0888], ["In", 0.5106, 0.9962, 0.0858], ["In", 0.7415, 0.2508, 0.0827], ["In", 0.5159, 0.4841, 0.0881], ["In", 0.752, 0.7489, 0.0846], ["As", 0.1149, 0.3797, 0.0488], ["As", 0.3861, 0.1293, 0.0441], ["As", 0.1382, 0.8904, 0.0476], ["As", 0.3793, 0.6083, 0.051], ["As", 0.6339, 0.3868, 0.034], ["As", 0.8674, 0.112, 0.0391], ["As", 0.6371, 0.8751, 0.0346], ["As", 0.8771, 0.6146, 0.0412], ["In", 0.9936, 0.2542, 0.0037], ["In", 0.2798, 0.9907, 0.0018], ["In", 0.0422, 0.7298, 0.0141], ["In", 0.2451, 0.4979, 0.0056], ["In", 0.4726, 0.2801, 0.9979], ["In", 0.8074, 0.9488, 0.988], ["In", 0.4979, 0.7293, 0.0058], ["In", 0.7737, 0.5297, 0.9777], ["O", 0.6107, 0.6127, 0.9809], ["O", 0.6373, 0.6267, 0.6229], ["Hf", 0.3082, 0.7724, 0.6867], ["O", 0.3693, 0.8992, 0.4484], ["Hf", 0.3504, 0.93, 0.5052], ["O", 0.9268, 0.8172, 0.9796], ["O", 0.6848, 0.8998, 0.8741], ["Hf", 0.476, 0.2826, 0.5733], ["Si", 0.725, 0.6962, 0.6486], ["Si", 0.6579, 0.9142, 0.6195], ["O", 0.9332, 0.9697, 0.4862], ["O", 0.334, 0.2396, 0.7842], ["O", 0.2357, 0.9135, 0.6989], ["O", 0.6237, 0.007, 0.7243], ["O", 0.6237, 0.6092, 0.4547], ["O", 0.7016, 0.4858, 0.5116], ["Si", 0.6348, 0.1777, 0.5034], ["O", 0.2672, 0.7073, 0.7411], ["O", 0.3308, 0.0394, 0.9456], ["Hf", 0.8979, 0.485, 0.6378], ["O", 0.2362, 0.2296, 0.919], ["Si", 0.8615, 0.3182, 0.9316], ["O", 0.7504, 0.362, 0.7627], ["O", 0.0704, 0.4873, 0.6587], ["O", 0.0006, 0.7855, 0.9097], ["O", 0.4909, 0.825, 0.7123], ["Hf", 0.7548, 0.1909, 0.854], ["Si", 0.4384, 0.0943, 0.9243], ["O", 0.2711, 0.6041, 0.5164], ["Si", 0.3081, 0.2339, 0.6539], ["Si", 0.7077, 0.4104, 0.8036], ["O", 0.4728, 0.2111, 0.9424], ["O", 0.8522, 0.1712, 0.7396], ["Si", 0.7928, 0.3957, 0.5002], ["Hf", 0.2009, 0.7648, 0.8017], ["O", 0.0434, 0.5314, 0.5108], ["O", 0.6129, 0.6844, 0.5265], ["Si", 0.7057, 0.1284, 0.5809], ["O", 0.8364, 0.6281, 0.6516], ["O", 0.4947, 0.4412, 0.5826], ["O", 0.9754, 0.7706, 0.5128], ["O", 0.1275, 0.6096, 0.9148], ["O", 0.9229, 0.4132, 0.9072], ["O", 0.5498, 0.1601, 0.7846], ["Si", 0.9004, 0.7557, 0.9386], ["O", 0.5915, 0.2502, 0.7092], ["O", 0.0708, 0.0447, 0.9208], ["O", 0.8651, 0.4037, 0.6857], ["Hf", 0.8955, 0.3415, 0.734], ["O", 0.9217, 0.1318, 0.8748], ["O", 0.781, 0.4104, 0.6068], ["O", 0.3766, 0.2734, 0.6932], ["O", 0.2315, 0.4449, 0.7103], ["Si", 0.5851, 0.9844, 0.8756], ["O", 0.1245, 0.2976, 0.5269], ["O", 0.7865, 0.7002, 0.8681], ["O", 0.1982, 0.4806, 0.5783], ["Si", 0.2869, 0.0341, 0.6997], ["Si", 0.7059, 0.7788, 0.8919], ["O", 0.6756, 0.3066, 0.8301], ["Hf", 0.1229, 0.6956, 0.5119], ["O", 0.3847, 0.6152, 0.594], ["O", 0.4748, 0.4451, 0.9221], ["Si", 0.8805, 0.8615, 0.506], ["O", 0.3498, 0.8109, 0.8142], ["O", 0.2143, 0.7926, 0.9288], ["O", 0.3311, 0.0288, 0.8081], ["O", 0.1958, 0.6609, 0.9877], ["O", 0.1083, 0.2169, 0.7837], ["O", 0.7228, 0.0263, 0.6092], ["O", 0.4197, 0.0232, 0.7035], ["O", 0.7672, 0.2647, 0.9057], ["O", 0.7916, 0.481, 0.83], ["O", 0.3436, 0.8312, 0.9891], ["Si", 0.3651, 0.9248, 0.8363], ["O", 0.7069, 0.5203, 0.9183], ["Si", 0.1223, 0.7344, 0.9], ["Hf", 0.1346, 0.5944, 0.6127], ["Si", 0.5063, 0.5176, 0.7665], ["O", 0.9518, 0.2173, 0.9415], ["O", 0.0686, 0.3172, 0.7121], ["Hf", 0.661, 0.1487, 0.7471], ["Hf", 0.0517, 0.4839, 0.8096], ["O", 0.4863, 0.515, 0.5025], ["O", 0.1653, 0.7181, 0.5753], ["Si", 0.8526, 0.325, 0.5825], ["O", 0.6657, 0.7081, 0.6906], ["Hf", 0.3179, 0.7672, 0.5938], ["O", 0.3653, 0.8417, 0.6392], ["Si", 0.5431, 0.7002, 0.7064], ["Si", 0.6086, 0.5775, 0.4994], ["O", 0.149, 0.7526, 0.8554], ["O", 0.6213, 0.1054, 0.8629], ["O", 0.8657, 0.4172, 0.4632], ["Si", 0.136, 0.3931, 0.6816], ["Hf", 0.5527, 0.5837, 0.9289], ["Hf", 0.3777, 0.3365, 0.8991], ["O", 0.5898, 0.7213, 0.9005], ["O", 0.5173, 0.4161, 0.6632], ["O", 0.2864, 0.9341, 0.8732], ["O", 0.9911, 0.5574, 0.5929], ["O", 0.3273, 0.3288, 0.4606], ["O", 0.5291, 0.927, 0.4988], ["O", 0.686, 0.0948, 0.5354], ["Hf", 0.2193, 0.0619, 0.8985], ["O", 0.1375, 0.8974, 0.7833], ["O", 0.5962, 0.8732, 0.5814], ["O", 0.4763, 0.42, 0.7362], ["Hf", 0.0564, 0.4209, 0.5523], ["Si", 0.9482, 0.0943, 0.9195], ["O", 0.1566, 0.157, 0.4599], ["Hf", 0.8358, 0.5479, 0.879], ["O", 0.1883, 0.4168, 0.7832], ["O", 0.8722, 0.3731, 0.5379], ["O", 0.9578, 0.453, 0.7677], ["Hf", 0.4336, 0.1759, 0.8213], ["O", 0.1532, 0.1893, 0.9882], ["Si", 0.8774, 0.1251, 0.783], ["Si", 0.2026, 0.2822, 0.9605], ["Si", 0.5301, 0.9514, 0.6981], ["Hf", 0.1687, 0.0511, 0.788], ["O", 0.5327, 0.0015, 0.9188], ["Hf", 0.5054, 0.5438, 0.629], ["O", 0.8414, 0.3652, 0.9747], ["O", 0.4926, 0.9462, 0.8456], ["O", 0.8891, 0.6236, 0.9409], ["O", 0.3138, 0.3491, 0.977], ["O", 0.2144, 0.8296, 0.4952], ["O", 0.5279, 0.2356, 0.5198], ["Si", 0.2877, 0.7348, 0.9623], ["Si", 0.4969, 0.3378, 0.7], ["O", 0.3753, 0.8501, 0.5527], ["O", 0.1189, 0.6583, 0.4551], ["O", 0.6247, 0.1241, 0.4606], ["O", 0.8175, 0.1999, 0.5813], ["Hf", 0.2571, 0.5487, 0.7552], ["O", 0.5745, 0.94, 0.6548], ["O", 0.2519, 0.4312, 0.8887], ["O", 0.377, 0.2377, 0.6154], ["O", 0.3151, 0.0862, 0.5155], ["O", 0.1578, 0.1051, 0.8465], ["O", 0.3893, 0.5447, 0.7858], ["O", 0.987, 0.0603, 0.7942], ["O", 0.8873, 0.2382, 0.8107], ["O", 0.386, 0.1287, 0.8823], ["O", 0.853, 0.0242, 0.9382], ["O", 0.4397, 0.3145, 0.8492], ["O", 0.2289, 0.1017, 0.7356], ["Hf", 0.2196, 0.2851, 0.7504], ["O", 0.218, 0.6831, 0.6522], ["O", 0.9756, 0.3442, 0.5988], ["O", 0.4527, 0.6476, 0.6765], ["Hf", 0.0331, 0.2083, 0.8364], ["O", 0.7584, 0.0863, 0.7977], ["O", 0.3972, 0.6617, 0.9524], ["Hf", 0.2565, 0.2344, 0.5034], ["O", 0.2037, 0.3171, 0.6517], ["O", 0.1381, 0.6137, 0.79], ["O", 0.599, 0.484, 0.7964], ["O", 0.5455, 0.629, 0.7449], ["Hf", 0.0977, 0.4591, 0.9006], ["O", 0.7717, 0.8141, 0.4804], ["O", 0.3434, 0.3402, 0.5397], ["O", 0.7291, 0.2758, 0.4922], ["O", 0.0719, 0.3573, 0.8501], ["O", 0.6057, 0.2051, 0.5938], ["Hf", 0.6482, 0.8443, 0.5287], ["O", 0.2633, 0.1116, 0.6628], ["O", 0.743, 0.8194, 0.6331], ["O", 0.1162, 0.3839, 0.9539], ["O", 0.7775, 0.8072, 0.9313], ["O", 0.8026, 0.8866, 0.543], ["Hf", 0.3553, 0.5064, 0.5467], ["O", 0.9957, 0.5534, 0.8585]]}, "definitions": "The barrier for holes is the channel's valence edge less the insulator's, and that for electrons is the insulator's conduction edge less the channel's. By our own rule, the glass's valence edge passes over one filled level for every 20 anions, which in oxides usually puts it 0.2 to 0.7 eV under the highest, and with nitrogen can put it further. Its conduction edge passes over up to as many empty levels that are spread over fewer than ten atoms.", "run_times": ["r²SCAN and HSE06 on the channel's crystal in our DFT code (8 atoms): 52 s on 16 vCPUs (AMD EPYC).", "melt, quench and vibrations of the glass with PET-MAD, 6 runs (108 atoms): 848 to 2,033 s each on 4 vCPUs (AMD EPYC, Intel Xeon).", "r²SCAN relaxation of the glass in our DFT code, 6 runs (108 atoms): 125 to 521 s each on 16 vCPUs (AMD EPYC, Intel Xeon).", "levels of the glass in our DFT code, once with HSE06 and twice with dielectric-dependent PBE0, 6 runs (108 atoms): 339 to 556 s each on 16 vCPUs (AMD EPYC).", "melt and quench of the insulator on the channel with PET-MAD, 10 runs (262 atoms): 692 to 3,668 s each on 16 vCPUs (AMD EPYC, Intel Xeon).", "r²SCAN relaxation of the stack in our DFT code, 10 runs (262 atoms): 321 to 1,070 s each on 16 vCPUs (AMD EPYC, Intel Xeon)."]}